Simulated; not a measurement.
{"formula": "Sr3Au4As2", "space_group": "C2/m", "property": "relaxed structure and formation energy", "method": {"name": "r²SCAN+rVV10", "program": "dft"}, "notes": ["A learned potential took the relaxation's first steps, and DFT finished it. No distortion of lower symmetry was looked for, except any that an order of spins or orbitals brings, so the crystal may be unstable against one.", "The values with spin–orbit coupling rest on a further run, with no atom moved. All the others leave it out.", "The hull is built from a list of measured and predicted phases of these elements, in the same method. Most of those were relaxed by a learned potential and then loosely by DFT, which in a few left the potential's cell as it was.", "In our tests the cohesive energies of 22 transition metals missed by 0.4 eV per atom on average, and a compound carries its elements' errors in proportion.", "The states at the Fermi level are averaged over about 0.1 eV.", "A label such as Sr1 counts that element's sites, in the structure's order.", "The formation energy is relative to fcc Sr (ferromagnetic in r²SCAN+rVV10, unlike the real metal; the moments lower that metal by about 8 meV per Sr atom), fcc Au and grey As.", "Our list of phases has no other structure of this formula, so none was compared."], "values": {"formation_energy_eV_per_atom": -0.928, "energy_above_hull_meV_per_atom": 25, "cohesive_energy_eV_per_atom": 3.95, "band_gap_eV": 0.0, "states_at_fermi_level_per_eV_per_atom": 0.19, "unenhanced_sommerfeld_coefficient_mJ_per_K2_per_mol_of_atoms": 0.44, "density_g_per_cm3": 9.04, "volume_Å3_per_atom": 24.49, "magnetic_order": "none", "formation_energy_with_spin_orbit_eV_per_atom": -0.929, "band_gap_with_spin_orbit_eV": 0.0, "states_at_fermi_level_with_spin_orbit_per_eV_per_atom": 0.2, "dimensions_of_bonding": 3, "is_polar": false, "nearest_neighbours_Å": {"Au–As": 2.58, "Sr–Au": 3.28, "Sr–As": 3.3}, "neighbours": {"Sr1": "8 Au (2 at 3.28, 4 at 3.30 and 2 at 3.41 Å) and 4 As at 3.32 Å", "Sr2": "4 As (1 at 3.30, 1 at 3.31 and 2 at 3.35 Å) and 7 Au at 3.30 to 3.34 Å", "Au1": "2 As at 2.58 Å, 1 Au at 2.76 Å and 6 Sr at 3.28 to 3.34 Å", "Au2": "1 As at 2.61 Å, 2 Au at 2.72 Å and 6 Sr (4 at 3.30, 1 at 3.41 and 1 at 3.48 Å)", "As": "3 Au (2 at 2.58 and 1 at 2.61 Å) and 6 Sr at 3.30 to 3.35 Å"}, "lowest_mixture_of_other_formulas": [{"formula": "SrAuAs", "space_group": "P6_3/mmc", "share_of_atoms": 0.667, "formation_energy_eV_per_atom": -1.053, "structure_is_from": "the Materials Project"}, {"formula": "SrAu2", "space_group": "Imma", "share_of_atoms": 0.333, "formation_energy_eV_per_atom": -0.754, "structure_is_from": "the Materials Project"}], "energy_above_that_mixture_meV_per_atom": 25}, "structure": {"cell": {"a": 11.4, "b": 4.518, "c": 8.96, "beta": 107.21}, "sites": [["Sr", "2a", 0, 0, 0], ["Sr", "4i", 0.3337, 0, 0.3379], ["Au", "4i", 0.0538, 0, 0.381], ["Au", "4i", 0.2799, 0, 0.9352], ["As", "4i", 0.393, 0, 0.7209]], "relaxed_in": "r²SCAN+rVV10", "before_relaxation": {"source": "a calculated one from the Alexandria database", "space_group": "C2/m", "cell": {"a": 11.577, "b": 4.584, "c": 9.101, "beta": 106.92}, "sites": [["Sr", "2a", 0, 0, 0], ["Sr", "4i", 0.3337, 0, 0.338], ["Au", "4i", 0.0542, 0, 0.3812], ["Au", "4i", 0.2803, 0, 0.9351], ["As", "4i", 0.3928, 0, 0.7207]]}}, "notes_on_the_results": {"notes": ["Through its 4 As, each Sr shares edges with 4 Sr, and corners with 12 Sr (Sr–As–Sr 85 to 134°). That count leaves out Au.", "The relaxed crystal is itself among the listed phases, one from Alexandria.", "No lower state came from starting with parallel spins."], "on_the_method": {"known_error": "On compounds with a large volume per atom in our tests, it missed measured formation enthalpies by 0.06 eV per atom and volumes by 1.7% on average. Its competing phases and elements may have used any of our builds. Put on one zero, their energies agreed within 0.13 meV per atom in nine of ten, but about one magnetic run in fifty ended in another state."}}, "run_times": {"relaxation_and_ground_state": ["The learned potential PET-MAD, first guess at the structure, which DFT may not use (9 atoms): 12 s on 4 vCPUs (Intel Xeon).", "r²SCAN+rVV10 single point, 2 runs (9 atoms): 16 s (50 k-points, spin-polarised) and 17 s (162 k-points, light settings) on 4 vCPUs (AMD EPYC).", "r²SCAN+rVV10 single point, 3 runs (9 atoms): from 9 s (162 k-points, spin-polarised, light settings) to 24 s (480 k-points) on 16 vCPUs, summing to 43 s.", "r²SCAN+rVV10 relaxation (9 atoms, 200 k-points, 5 steps): 17 s on 16 vCPUs (AMD EPYC).", "r²SCAN+rVV10 single point with band energies (9 atoms, 240 k-points, bands at 264 k-points): 20 s on 16 vCPUs (AMD EPYC).", "r²SCAN+rVV10 single point with density of states (9 atoms, 108 k-points, 864-point k-mesh for the density of states): 17 s on 16 vCPUs (AMD EPYC).", "r²SCAN+rVV10+SOC single point with density of states (9 atoms, 108 k-points, 864-point k-mesh for the density of states): 47 s on 16 vCPUs (AMD EPYC).", "Together these used 41 vCPU-minutes."]}}